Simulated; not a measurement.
{"formula": "ZnSO4", "space_group": "Pnma", "property": "point defect", "of": {"defect": "Li on Zn's site"}, "method": {"name": "DD-RSH-CAM supercell at one k-point, with the atoms held where r²SCAN left them after a search in PBEsol, and corrected for its size", "program": "VASP 6.6.1, with our DFT code for the band gap and the permittivities, and pydefect 0.10.1 for the correction", "known_error": "Four deep acceptors' levels were 0.4 to 1.2 eV deeper than measured."}, "notes": ["Only the nearest neighbours are listed, so longer bonds may be left out.", "In our tests on nine oxides of Zn, Cd or main-group metals, DD-RSH-CAM's gap was always wider than the measured one, by 0.7 eV on average. So this gap may be too wide, and levels may lie nearer one edge or both than is given.", "The remaining notes are on the crystal's structure and ground state.", "The gap in r²SCAN is typically 20 to 30% too narrow, by our tests."], "caution": "Some of these results are doubtful; see the notes after them.", "values": {"host_band_gap_eV": 8.89, "stable_charges": [0, -1], "further_charges_may_be_stable": true, "transition_levels": [{"charges": "0/-1", "above_valence_band_eV": 2.2, "below_conduction_band_eV": 6.69}]}, "structure": {"cell": {"a": 8.615, "b": 6.678, "c": 4.763}, "sites": [["Zn", "4a", 0, 0, 0], ["S", "4c", 0.1785, 0.25, 0.4709], ["O", "4c", 0.1261, 0.25, 0.7676], ["O", "4c", 0.353, 0.25, 0.453], ["O", "8d", 0.125, 0.0663, 0.3331]], "relaxed_in": "r²SCAN", "starting_structure": "a measured one from the Crystallography Open Database"}, "ground_state": {"method": "r²SCAN", "program": "our DFT code", "energy_above_hull_meV_per_atom": 0, "magnetic_order": "none"}, "notes_on_the_results": {"notes": ["By its imaginary polar vibration the perfect crystal would distort at 0 K, and these numbers are for the undistorted form.", "Charges from +1 to −1 were calculated, in a supercell of 96 atoms whose images lie 10.9 Å apart. There, at one mean-value k-point, away from Γ, VASP relaxed nine defect structures with PBEsol, and then, with r²SCAN, the best at each charge that the defect held. A relaxation stops, often at its first step in the second functional, once it is predicted to gain under 4 meV more in the first or 8 meV in the second, and that gain is counted. One that runs out of steps may have up to 50 meV left. The size correction (after Kumagai and Oba) uses a static permittivity taken as 9 to 59 by axis. In our DFT code's perturbation theory with r²SCAN a polar vibration is imaginary, at 43i cm⁻¹, so the crystal has no static permittivity of its own, and that vibration is taken as real and very soft.", "VASP then ran DD-RSH-CAM on two of the defect's structures and on the perfect cell, with the atoms held. Those are the states that were stable in r²SCAN or might become so, and the hybrid hasn't tested any other charge. The valence-band top is the perfect cell's highest level, moved by r²SCAN's step from its k-point to the true top, and the gap of 8.9 eV is DD-RSH-CAM's by our DFT code. DD-RSH-CAM's share of exact exchange falls from 100% at short range to 35% at long range, which is the inverse of the crystal's electronic permittivity, and is half way between at 0.3 Å.", "As the Fermi level rises through the gap, the defect's charge goes from 0 to −1. (0/−1) lies 2.20 eV above the valence-band top and 6.69 eV below the conduction-band bottom. No positive state was found to be stable in the gap (but no starting structure put a second hole into the first one's distortion).", "Counting from the valence-band top, the study from r²SCAN's energies, in HSE06's gap of 6.2 eV, has (0/−1) at 1.42 eV. That puts (0/−1) 4.81 eV below HSE06's conduction-band bottom. That study's energy at a charge of 0 isn't plain r²SCAN's, whose self-interaction tends to spread a carrier. The trapped hole's energy is taken from its orbital, as calculated in the same structure without that carrier.", "At a charge of −1, it has 5 O at 1.95 to 2.18 Å, where Zn had 6 O at 1.97 to 2.28 Å (of which 1 O is now 2.61 Å away). At a charge of 0, with one unpaired electron and 70% of the atoms' spin on one O, it has 5 O at 1.89 to 2.17 Å, where Zn had 6 O at 1.97 to 2.28 Å (of which 1 O is now 2.56 Å away).", "At a charge of 0, DD-RSH-CAM leaves a force of 2.2 eV/Å, net of any in the perfect cell, on an atom, so that state might gain up to some tenths of an eV by relaxing. With self-interaction taken out, the study in r²SCAN traps a hole 1.42 eV from the valence-band top, at a charge of 0. Methods can differ by half an eV or more on such a carrier, even on one structure.", "Another form of this crystal is 2 meV per atom lower, so this one may be unstable to a distortion that this supercell can't hold."]}, "run_times": {"this_property": ["Our DFT code, r²SCAN DFPT permittivity and Born charges with their ground state (24 atoms, 36 k-points, further k-points of its own for the field's response): 17 s on 16 vCPUs (AMD EPYC).", "Our DFT code, RPA@r²SCAN dielectric matrix at one q-point with its ground state (24 atoms, 2 k-points, 1,143 empty bands, 150 eV screening cutoff): 81 s on 16 vCPUs (Intel Xeon).", "Our DFT code, DD-RSH-CAM single point (24 atoms, 24 k-points): 2.1 min on 16 vCPUs (Intel Xeon).", "Our DFT code, r²SCAN single point (24 atoms, 36 k-points): 9 s on 4 vCPUs (Intel Xeon 6975P-C).", "Our DFT code, HSE06 single point (24 atoms, 24 k-points): 26 s on 16 vCPUs (AMD EPYC).", "Our DFT code, r²SCAN single point with band energies (24 atoms, 90 k-points, bands at 4 k-points): 14 s on 4 vCPUs (Intel Xeon).", "Our DFT code, r²SCAN DFPT Γ-point phonons, permittivity and Born charges with their ground state (24 atoms, 36 k-points, further k-points of its own for the field's response): 46 s on 16 vCPUs (AMD EPYC).", "pydefect, finite-size charge corrections, 20 runs: 2 to 5 s each on 4 vCPUs (AMD EPYC), summing to 64 s.", "Its runs, timed or not, include those on the perfect crystal, and the semilocal search for the defect's structures."]}}